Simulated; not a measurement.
{"formula": "Zr2Pt2AlSb", "space_group": "I-42d", "property": "Raman spectrum", "method": {"name": "harmonic modes at Γ, from force constants, Born charges and Raman tensors by perturbation theory in r²SCAN, with Placzek's formula for a powder's areas at 532 nm and 300 K, off resonance", "program": "The DFT code, with our own scripts for the modes, their symmetries and their areas", "known_error": "In our tests on 40 insulators, half of 110 measured Raman lines were met within 1.4%, and nine in ten within 7%; the line of largest area was the one that is measured strongest in 8 of 10 crystals (whose spectra we took from memory), and no efficiency was set against a measured one."}, "notes": ["Strongest means of largest area. Widths aren't calculated, and a narrow line may stand taller.", "Only a few kinds of bond are examined in naming a mode's motion, so it may also stretch others.", "Polar modes are given at their transverse frequencies, with only the Raman area that is scattered within about 15 cm⁻¹ of those. Their longitudinal and oblique waves scatter at other frequencies, and are left out of the lines, the total and the shares.", "Stability away from Γ wasn't calculated.", "The values leave out spin–orbit coupling.", "The remaining notes are on the crystal's structure and ground state.", "In an intermetallic compound, boride, carbide or silicide of a transition metal, the gap in r²SCAN can be too wide as well as too narrow.", "With spin–orbit coupling a gap in r²SCAN is usually too narrow, so it needn't be nearer the real one than the gap without."], "caution": "Some of these results are doubtful; see the notes after them.", "values": {"lines_allowed_by_symmetry": 20, "strongest_line_cm-1": 214, "strongest_line_percent_of_area": 26, "strongest_line_efficiency_1e-9_per_cm_per_sr": 2700, "total_efficiency_1e-9_per_cm_per_sr": 10000, "lines": [{"frequency_cm-1": 98, "symmetry": "E", "area_percent_of_strongest": 3, "kinetic_energy_and_motion": "Pt 79%"}, {"frequency_cm-1": 102, "symmetry": "E", "area_percent_of_strongest": "<1", "kinetic_energy_and_motion": "Pt 86%"}, {"frequency_cm-1": 109, "symmetry": "B1", "area_percent_of_strongest": "<1", "kinetic_energy_and_motion": "Sb 46%, Pt 38%, Zr 16%"}, {"frequency_cm-1": 114, "symmetry": "A1", "area_percent_of_strongest": 74, "kinetic_energy_and_motion": "Pt 95%"}, {"frequency_cm-1": 119, "symmetry": "B2", "area_percent_of_strongest": "<1", "kinetic_energy_and_motion": "Pt 80%, Sb 19%"}, {"frequency_cm-1": 122, "symmetry": "E", "area_percent_of_strongest": "<1", "kinetic_energy_and_motion": "Sb 48%, Zr 35%, Pt 15%; stretches Pt–Sb"}, {"frequency_cm-1": 139, "symmetry": "E", "area_percent_of_strongest": 10, "kinetic_energy_and_motion": "Sb 63%, Zr 29%; stretches Pt–Sb"}, {"frequency_cm-1": 145, "symmetry": "B1", "area_percent_of_strongest": "<1", "kinetic_energy_and_motion": "Pt 60%, Sb 19%, Zr 18%; stretches Pt–Sb"}, {"frequency_cm-1": 162, "symmetry": "B2", "area_percent_of_strongest": 3, "kinetic_energy_and_motion": "Sb 63%, Pt 34%; stretches Pt–Sb"}, {"frequency_cm-1": 163, "symmetry": "E", "area_percent_of_strongest": 14, "kinetic_energy_and_motion": "Zr 71%, Al 19%"}, {"frequency_cm-1": 183, "symmetry": "E", "area_percent_of_strongest": 35, "kinetic_energy_and_motion": "Zr 42%, Pt 38%"}, {"frequency_cm-1": 192, "symmetry": "B1", "area_percent_of_strongest": "<1", "kinetic_energy_and_motion": "Zr 49%, Sb 35%"}, {"frequency_cm-1": 194, "symmetry": "B2", "area_percent_of_strongest": 28, "kinetic_energy_and_motion": "Zr 63%, Pt 31%"}, {"frequency_cm-1": 202, "symmetry": "A1", "area_percent_of_strongest": 46, "kinetic_energy_and_motion": "Zr 95%"}, {"frequency_cm-1": 214, "symmetry": "E", "area_percent_of_strongest": 100, "kinetic_energy_and_motion": "Zr 72%, Sb 16%"}, {"frequency_cm-1": 227, "symmetry": "E", "area_percent_of_strongest": 6, "kinetic_energy_and_motion": "Zr 69%, Sb 22%"}, {"frequency_cm-1": 281, "symmetry": "E", "area_percent_of_strongest": 22, "kinetic_energy_and_motion": "Al 83%, Zr 15%"}, {"frequency_cm-1": 281, "symmetry": "B2", "area_percent_of_strongest": 21, "kinetic_energy_and_motion": "Al 91%"}, {"frequency_cm-1": 298, "symmetry": "E", "area_percent_of_strongest": 13, "kinetic_energy_and_motion": "Al 74%, Zr 24%"}, {"frequency_cm-1": 307, "symmetry": "B1", "area_percent_of_strongest": "<1", "kinetic_energy_and_motion": "Al 81%, Zr 18%"}], "optical_modes_by_where_symmetry_allows_them": {"Raman": "2A1 + 4B1", "Raman and infrared": "4B2 + 10E", "neither Raman nor infrared": "3A2"}, "mean_electronic_permittivity": 15.83}, "structure": {"cell": {"a": 6.3, "c": 12.602}, "sites": [["Zr", "8c", 0, 0, 0.2459], ["Pt", "8d", 0.2382, 0.25, 0.125], ["Al", "4a", 0, 0, 0], ["Sb", "4b", 0, 0, 0.5]], "relaxed_in": "r²SCAN", "starting_structure": "a calculated one from the Open Quantum Materials Database"}, "ground_state": {"method": "r²SCAN", "program": "dft", "energy_above_hull_meV_per_atom": 0, "magnetic_order": "none"}, "notes_on_the_results": {"notes": ["The line at 114 cm⁻¹ is 74% as strong as the strongest, so the calculation's error could make them change places.", "With a least direct gap of only 1.23 eV in r²SCAN, the Raman strengths are rough, and in our test a gap of 1.2 eV gave ZnO the wrong strongest line. They grow fast as a gap narrows, so any error in the gap shows in them, and a laser of 2.33 eV that is near the real gap, or above it, gives other strengths, by resonance."]}, "run_times": {"this_property": ["r²SCAN DFPT Γ-point phonons, permittivity and Born charges with their ground state (12 atoms, 5×5×5 k-mesh, further k-points of its own for the field's response): 52 s on 16 vCPUs (AMD EPYC).", "r²SCAN DFPT Raman tensors and χ⁽²⁾ with their ground state (12 atoms, 4×4×4 k-mesh, 6×6×6 k-mesh for the density and further k-points of its own for the field's response): 6.4 min on 16 vCPUs (Intel Xeon).", "Together these used 1.9 vCPU-hours."]}}